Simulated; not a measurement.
{"formula": "ScSnTe3", "space_group": "P2_1/m", "property": "electric field gradients and quadrupole couplings", "method": {"name": "r²SCAN+rVV10", "program": "dft", "known_error": "In our tests on 74 crystals, 83 quadrupole couplings of various elements lay typically 10% from the measured ones, and within 25% four times in five, though small ones can be far off."}, "notes": ["The gradients are for atoms at rest. Vzz is the tensor's principal value of largest size. A coupling is the size of eQVzz/h, for the isotope's tabulated quadrupole moment Q (Stone, IAEA, INDC(NDS)-0833, 2021). A site's number counts its element's sites in the structure's order.", "Spin–orbit coupling is left out, which can move the gradients at and beside Sn and Te. In our tests it moved some heavy elements' by next to nothing, and Bi's in Bi₂Se₃ by over half."], "caution": "Some of these results are doubtful; see the notes after them.", "values": {"sites": {"Sc": {"Vzz_1e21_V_per_m2": 0.64, "asymmetry": 0.49, "Vzz_axis": "along c", "isotope": "45Sc", "quadrupole_coupling_size_MHz": 3.41, "highest_NQR_line_MHz": 0.712}, "Sn": {"Vzz_1e21_V_per_m2": -4.05, "asymmetry": 0.33}, "Te1": {"Vzz_1e21_V_per_m2": 15.0, "asymmetry": 0.69}, "Te2": {"Vzz_1e21_V_per_m2": 4.44, "asymmetry": 0.28}, "Te3": {"Vzz_1e21_V_per_m2": 16.5, "asymmetry": 0.2}}}, "structure": {"cell": {"a": 7.275, "b": 4.24, "c": 10.351, "beta": 99.77}, "sites": [["Sc", "2e", 0.1247, 0.25, 0.1431], ["Sn", "2e", 0.2839, 0.25, 0.5282], ["Te", "2e", 0.513, 0.25, 0.3054], ["Te", "2e", 0.7521, 0.25, 0.0079], ["Te", "2e", 0.9526, 0.25, 0.6655]], "relaxed_in": "r²SCAN+rVV10", "starting_structure": "a calculated one from the Alexandria database"}, "ground_state": {"method": "r²SCAN+rVV10", "program": "dft", "energy_above_hull_meV_per_atom": 76, "magnetic_order": "none"}, "notes_on_the_results": {"notes": ["At Sn, Te1, Te2 and Te3, a coarser mesh of k-points may change the gradient by up to a quarter, or by 0.04 × 10²¹ V/m² where it is small."]}, "run_times": {"this_property": ["r²SCAN+rVV10 single point with electric field gradients, 2 runs (10 atoms): 48 s (594 k-points) and 81 s (1,232 k-points) on 16 vCPUs (Intel Xeon)."]}}